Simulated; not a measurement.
{"material": "BaSnO₃/SrHfO₃ on LaInO₃(001)", "family": "junctions of perovskite oxides", "design": {"substrate": "LaInO3", "face": "001", "first": "BaSnO3", "second": "SrHfO3"}, "junction": "BaSnO₃/SrHfO₃ on LaInO₃(001)", "structure": "perovskite", "substrate": "LaInO₃", "face": "(001)", "method": {"program": "dft", "version": "0.2.0 for most permittivities and relaxations of superlattices", "settings": "PAW at 520 eV. Each layer is relaxed in r²SCAN as a strained bulk crystal. Its band edges are those of a dielectric-dependent hybrid, which is PBE0 with its share of exact exchange set once to the inverse of the layer's electronic permittivity in r²SCAN. r²SCAN adds the shifts from a finer k-mesh and from spin–orbit coupling. The potentials at the atoms of an r²SCAN superlattice line up the two layers, whose middles are held while the interfaces relax, and the barriers are the mean of its two interfaces'."}, "check_against_measurements": {"summary": "The barrier for holes was compared with five measured junctions (Schafranek et al., 2011; Treske et al., 2015; Baniecki et al., 2017; Kim et al., 2019; Hoffmann et al., 2026), which are too few for a verdict. Two of the five are photoemission values that their authors think 0.3 and 0.4 eV too small, and two more junctions were left out since laboratories disagree. Its mean error was 0.58 eV in a value, more than the measured values' mean size of 0.34 eV, and 0.43 eV in a change between two junctions, which beats predicting no change (0.73 eV) only through one of the five. Two barriers calculated as 1.1 eV were measured as 0.16 and 0.30 eV, and one calculated as −0.54 eV as 0.15 eV. HSE06, which hadn't been chosen beforehand, did better on the same five, with 0.37 eV in a value and 0.16 eV in a change. The barrier for electrons did worse than predicting no change, with a mean error of 1.2 eV on six junctions, whose values were derived from valence offsets and gaps, or from tunnelling fits that their authors call underestimates (Kim et al., 2017 and 2019; Cho et al., 2021). Alloys and the gaps are unchecked.", "properties": {"barrier for holes": {"bar": "missed, with too few cases, an error in a change of 0.43 eV, against a bar of 0.35 and 0.73 for predicting no change, and an error in a value of 0.58 eV, against a bar of 0.17", "least_change_taken_as_resolved": "0.75 eV"}}, "failed": {"barrier for electrons": "an error in a change of 0.83 eV, against a bar of 0.13 and 0.27 for predicting no change"}}, "warnings": "An alloy is one small ordered cell, the interfaces are undoped, and the atoms don't vibrate. Whether a layer could be grown, or would relax its strain, separate or take another structure, is untested. Each bulk layer keeps a centre of inversion, so a ferroelectric is calculated unpolarised. The superlattice's free planes can polarise. In five junctions with a titanate, barring their moves in the plane changed the r²SCAN line-up by up to 0.05 eV. Relaxed in the DFT code's r²SCAN, eleven alloys' lattice constants lay from 0.1% below to 0.8% above the interpolated ones, so an alloy's strains can be out by that much. Two B cations in equal amounts are in rock-salt order, whose gap may be far from a random alloy's. The layers share an AO plane at one interface and a BO₂ plane at the other, and the barriers are the mean of the two. Those planes leave no charge even where the cations' valences differ, so any electron gas is left out.", "definitions": "The barrier for electrons is the second layer's conduction edge less the first's, and that for holes is the first's valence edge less the second's. Of the four methods, the last is the result, and the only one that the check against measurements speaks of. The substrate only sets the lattice in the plane. Strain is positive under tension, against a lattice that in an alloy is interpolated linearly between calculated ones.", "barriers_from_the_first_layer_into_the_second_eV": {"r²SCAN": {"electrons": 3.152, "holes": 0.027}, "HSE06": {"electrons": 3.364, "holes": -0.083}, "dielectric-dependent hybrid": {"electrons": 3.456, "holes": 0.024}, "that hybrid with spin–orbit coupling": {"electrons": 3.378, "holes": -0.033}}, "calculated_alignment": "between straddling and staggered, as one barrier is under 0.1 eV", "layers": [{"material": "BaSnO₃", "is_an_ordered_model_of_an_alloy": false, "strains_along_the_cell_vectors_in_the_plane_percent": [-0.05, -0.05], "principal_strains_in_the_plane_percent": [-0.05, -0.05], "strain_along_the_growth_percent": 0.04, "mean_bonds_A": {"Sn–O": 2.065}, "mean_B_O_B_angles_degrees": {"in the plane": 180.0, "across the plane": 180.0}, "electronic_permittivity_r2scan": 4.34, "share_of_exact_exchange": 0.23, "orbitals_of_the_edges_r2scan": {"valence": {"O 2p": 1.0}, "conduction": {"O 2s": 0.264, "Sn 5s": 0.685, "Ba 5s": 0.006, "Ba 6s": 0.045}}, "gap_eV": {"r²SCAN": 1.575, "HSE06": 2.523, "dielectric-dependent hybrid": 3.039, "that hybrid with spin–orbit coupling": 3.041}, "structure_before_relaxing_A": {"symbols": ["O", "O", "O", "O", "O", "O", "O", "O", "O", "O", "O", "O", "Sn", "Sn", "Sn", "Sn", "Ba", "Ba", "Ba", "Ba"], "cell": [[5.839, 0.0, 0.0], [0.0, 5.839, 0.0], [0.0, 0.0, 8.264547]], "positions": [[1.313775, 1.605725, -0.20661], [4.233275, 1.313775, 0.20661], [1.605725, 4.525225, -0.20661], [4.525225, 4.233275, 0.20661], [0.291956, 0.0, 2.066137], [2.627544, 2.9195, 2.066137], [1.313775, 1.605725, 4.338883], [4.233275, 1.313775, 3.925664], [1.605725, 4.525225, 4.338883], [4.525225, 4.233275, 3.925664], [-0.291956, 0.0, 6.19841], [3.211456, 2.9195, 6.19841], [0.0, 0.0, 0.0], [2.9195, 2.9195, 0.0], [0.0, 0.0, 4.132273], [2.9195, 2.9195, 4.132273], [2.9195, 0.0, 2.066137], [0.0, 2.9195, 2.066137], [2.9195, 0.0, 6.19841], [0.0, 2.9195, 6.19841]]}, "structure_after_relaxing_A": {"symbols": ["O", "O", "O", "O", "O", "O", "O", "O", "O", "O", "O", "O", "Sn", "Sn", "Sn", "Sn", "Ba", "Ba", "Ba", "Ba"], "cell": [[5.839, 0.0, 0.0], [0.0, 5.839, 0.0], [0.0, 0.0, 8.265329]], "positions": [[1.459652, 1.459861, 8.26521], [4.379152, 1.459639, 0.000119], [1.459848, 4.379361, 8.26521], [4.379348, 4.379139, 0.000119], [0.000315, 0.000118, 2.066332], [2.919185, 2.919618, 2.066332], [1.459652, 1.459861, 4.132784], [4.379152, 1.459639, 4.132545], [1.459848, 4.379361, 4.132784], [4.379348, 4.379139, 4.132545], [5.838685, -0.000118, 6.198997], [2.919815, 2.919382, 6.198997], [-0.0, 0.0, -0.0], [2.9195, 2.9195, -0.0], [0.0, 0.0, 4.132664], [2.9195, 2.9195, 4.132664], [2.919595, 0.000166, 2.066332], [-9.5e-05, 2.919666, 2.066332], [2.919405, -0.000166, 6.198997], [9.5e-05, 2.919334, 6.198997]]}}, {"material": "SrHfO₃", "is_an_ordered_model_of_an_alloy": false, "strains_along_the_cell_vectors_in_the_plane_percent": [1.02, 1.02], "principal_strains_in_the_plane_percent": [1.02, 1.02], "strain_along_the_growth_percent": -0.7, "mean_bonds_A": {"Hf–O": 2.09}, "mean_B_O_B_angles_degrees": {"in the plane": 159.4, "across the plane": 156.2}, "electronic_permittivity_r2scan": 4.08, "share_of_exact_exchange": 0.245, "orbitals_of_the_edges_r2scan": {"valence": {"O 2p": 0.981, "Hf 5p": 0.008, "Hf 4f": 0.009}, "conduction": {"O 2p": 0.017, "Hf 5d": 0.964, "Sr 5s": 0.013}}, "gap_eV": {"r²SCAN": 4.754, "HSE06": 5.804, "dielectric-dependent hybrid": 6.518, "that hybrid with spin–orbit coupling": 6.386}, "structure_before_relaxing_A": {"symbols": ["O", "O", "O", "O", "O", "O", "O", "O", "O", "O", "O", "O", "Hf", "Hf", "Hf", "Hf", "Sr", "Sr", "Sr", "Sr"], "cell": [[5.839, 0.0, 0.0], [0.0, 5.839, 0.0], [0.0, 0.0, 8.124343]], "positions": [[1.313775, 1.605725, -0.203112], [4.233275, 1.313775, 0.203112], [1.605725, 4.525225, -0.203112], [4.525225, 4.233275, 0.203112], [0.291944, 0.0, 2.031086], [2.627556, 2.9195, 2.031086], [1.313775, 1.605725, 4.265284], [4.233275, 1.313775, 3.859059], [1.605725, 4.525225, 4.265284], [4.525225, 4.233275, 3.859059], [-0.291944, 0.0, 6.093257], [3.211444, 2.9195, 6.093257], [0.0, 0.0, 0.0], [2.9195, 2.9195, 0.0], [0.0, 0.0, 4.062172], [2.9195, 2.9195, 4.062172], [2.9195, 0.0, 2.031086], [0.0, 2.9195, 2.031086], [2.9195, 0.0, 6.093257], [0.0, 2.9195, 6.093257]]}, "structure_after_relaxing_A": {"symbols": ["O", "O", "O", "O", "O", "O", "O", "O", "O", "O", "O", "O", "Hf", "Hf", "Hf", "Hf", "Sr", "Sr", "Sr", "Sr"], "cell": [[5.839, 0.0, 0.0], [0.0, 5.839, 0.0], [0.0, 0.0, 8.116554]], "positions": [[1.303327, 1.617306, 7.813027], [4.222827, 1.302194, 0.303527], [1.616173, 4.536806, 7.813027], [4.535673, 4.221694, 0.303527], [0.419897, 0.085104, 2.029138], [2.499603, 3.004604, 2.029138], [1.303327, 1.617306, 4.361804], [4.222827, 1.302194, 3.75475], [1.616173, 4.536806, 4.361804], [4.535673, 4.221694, 3.75475], [5.419103, -0.085104, 6.087415], [3.339397, 2.834396, 6.087415], [0.0, -0.0, 0.0], [2.9195, 2.9195, 0.0], [-0.0, -0.0, 4.058277], [2.9195, 2.9195, 4.058277], [2.952037, -0.139481, 2.029138], [-0.032537, 2.780019, 2.029138], [2.886963, 0.139481, 6.087415], [0.032537, 3.058981, 6.087415]]}}], "superlattice": {"thicknesses_A": {"BaSnO₃": 22.7, "SrHfO₃": 26.4}, "atoms_held": [1, 3, 6, 8, 11, 14, 17, 20, 23, 26, 29, 31, 34, 36, 39, 42, 45, 48, 51, 53, 56, 59, 63, 66, 70, 73, 76, 79, 82, 85, 89, 92, 95, 98, 102, 105, 108, 111, 115, 118], "structure_before_relaxing_A": {"symbols": ["O", "O", "O", "O", "O", "O", "O", "O", "O", "O", "O", "O", "O", "O", "O", "O", "O", "O", "O", "O", "O", "O", "O", "O", "O", "O", "O", "O", "O", "O", "O", "O", "O", "Sn", "Sn", "Sn", "Sn", "Sn", "Sn", "Sn", "Sn", "Sn", "Sn", "Sn", "Ba", "Ba", "Ba", "Ba", "Ba", "Ba", "Ba", "Ba", "Ba", "Ba", "Ba", "O", "O", "O", "O", "O", "O", "O", "O", "O", "O", "O", "O", "O", "O", "O", "O", "O", "O", "O", "O", "O", "O", "O", "O", "O", "O", "O", "O", "O", "O", "O", "O", "O", "O", "O", "O", "O", "O", "O", "Hf", "Hf", "Hf", "Hf", "Hf", "Hf", "Hf", "Hf", "Hf", "Hf", "Hf", "Hf", "Hf", "Sr", "Sr", "Sr", "Sr", "Sr", "Sr", "Sr", "Sr", "Sr", "Sr", "Sr", "Sr", "Sr"], "cell": [[5.839, 0.0, 0.0], [0.0, 5.839, 0.0], [0.0, 0.0, 49.108455]], "positions": [[1.459652, 1.459861, 49.108336], [1.459652, 1.459861, 8.26521], [1.459652, 1.459861, 16.530539], [4.379152, 1.459639, 8.265448], [4.379152, 1.459639, 16.530777], [1.459848, 4.379361, 49.108336], [1.459848, 4.379361, 8.26521], [1.459848, 4.379361, 16.530539], [4.379348, 4.379139, 8.265448], [4.379348, 4.379139, 16.530777], [0.000315, 0.000118, 2.066332], [0.000315, 0.000118, 10.331661], [0.000315, 0.000118, 18.59699], [2.919185, 2.919618, 2.066332], [2.919185, 2.919618, 10.331661], [2.919185, 2.919618, 18.59699], [1.459652, 1.459861, 4.132784], [1.459652, 1.459861, 12.398113], [1.459652, 1.459861, 20.663442], [4.379152, 1.459639, 4.132545], [4.379152, 1.459639, 12.397874], [4.379152, 1.459639, 20.663203], [1.459848, 4.379361, 4.132784], [1.459848, 4.379361, 12.398113], [1.459848, 4.379361, 20.663442], [4.379348, 4.379139, 4.132545], [4.379348, 4.379139, 12.397874], [4.379348, 4.379139, 20.663203], [5.838685, 5.838882, 6.198997], [5.838685, 5.838882, 14.464326], [2.919815, 2.919382, 6.198997], [2.919815, 2.919382, 14.464326], [2.919815, 2.919382, 22.729655], [0.0, 0.0, 0.0], [0.0, 0.0, 8.265329], [0.0, 0.0, 16.530658], [2.9195, 2.9195, 8.265329], [2.9195, 2.9195, 16.530658], [0.0, 0.0, 4.132664], [0.0, 0.0, 12.397993], [0.0, 0.0, 20.663322], [2.9195, 2.9195, 4.132664], [2.9195, 2.9195, 12.397993], [2.9195, 2.9195, 20.663322], [2.919595, 0.000166, 2.066332], [2.919595, 0.000166, 10.331661], [2.919595, 0.000166, 18.59699], [5.838905, 2.919666, 2.066332], [5.838905, 2.919666, 10.331661], [5.838905, 2.919666, 18.59699], [2.919405, 5.838834, 6.198997], [2.919405, 5.838834, 14.464326], [9.5e-05, 2.919334, 6.198997], [9.5e-05, 2.919334, 14.464326], [9.5e-05, 2.919334, 22.729655], [1.303327, 1.617306, 24.455266], [1.303327, 1.617306, 32.57182], [1.303327, 1.617306, 40.688374], [4.222827, 1.302194, 25.06232], [4.222827, 1.302194, 33.178874], [4.222827, 1.302194, 41.295428], [4.222827, 1.302194, 0.303527], [1.616173, 4.536806, 24.455266], [1.616173, 4.536806, 32.57182], [1.616173, 4.536806, 40.688374], [4.535673, 4.221694, 25.06232], [4.535673, 4.221694, 33.178874], [4.535673, 4.221694, 41.295428], [4.535673, 4.221694, 0.303527], [0.419897, 0.085104, 26.787931], [0.419897, 0.085104, 34.904485], [0.419897, 0.085104, 43.021039], [2.499603, 3.004604, 26.787931], [2.499603, 3.004604, 34.904485], [2.499603, 3.004604, 43.021039], [1.303327, 1.617306, 29.120597], [1.303327, 1.617306, 37.237151], [1.303327, 1.617306, 45.353705], [4.222827, 1.302194, 28.513543], [4.222827, 1.302194, 36.630097], [4.222827, 1.302194, 44.746651], [1.616173, 4.536806, 29.120597], [1.616173, 4.536806, 37.237151], [1.616173, 4.536806, 45.353705], [4.535673, 4.221694, 28.513543], [4.535673, 4.221694, 36.630097], [4.535673, 4.221694, 44.746651], [5.419103, 5.753896, 22.729654], [5.419103, 5.753896, 30.846208], [5.419103, 5.753896, 38.962762], [5.419103, 5.753896, 47.079316], [3.339397, 2.834396, 30.846208], [3.339397, 2.834396, 38.962762], [3.339397, 2.834396, 47.079316], [0.0, 0.0, 24.758793], [0.0, 0.0, 32.875347], [0.0, 0.0, 40.991901], [2.9195, 2.9195, 24.758793], [2.9195, 2.9195, 32.875347], [2.9195, 2.9195, 40.991901], [2.9195, 2.9195, 0.0], [0.0, 0.0, 28.81707], [0.0, 0.0, 36.933624], [0.0, 0.0, 45.050178], [2.9195, 2.9195, 28.81707], [2.9195, 2.9195, 36.933624], [2.9195, 2.9195, 45.050178], [2.952037, 5.699519, 26.787931], [2.952037, 5.699519, 34.904485], [2.952037, 5.699519, 43.021039], [5.806463, 2.780019, 26.787931], [5.806463, 2.780019, 34.904485], [5.806463, 2.780019, 43.021039], [2.886963, 0.139481, 22.729654], [2.886963, 0.139481, 30.846208], [2.886963, 0.139481, 38.962762], [2.886963, 0.139481, 47.079316], [0.032537, 3.058981, 30.846208], [0.032537, 3.058981, 38.962762], [0.032537, 3.058981, 47.079316]]}, "structure_after_relaxing_A": {"symbols": ["O", "O", "O", "O", "O", "O", "O", "O", "O", "O", "O", "O", "O", "O", "O", "O", "O", "O", "O", "O", "O", "O", "O", "O", "O", "O", "O", "O", "O", "O", "O", "O", "O", "Sn", "Sn", "Sn", "Sn", "Sn", "Sn", "Sn", "Sn", "Sn", "Sn", "Sn", "Ba", "Ba", "Ba", "Ba", "Ba", "Ba", "Ba", "Ba", "Ba", "Ba", "Ba", "O", "O", "O", "O", "O", "O", "O", "O", "O", "O", "O", "O", "O", "O", "O", "O", "O", "O", "O", "O", "O", "O", "O", "O", "O", "O", "O", "O", "O", "O", "O", "O", "O", "O", "O", "O", "O", "O", "O", "Hf", "Hf", "Hf", "Hf", "Hf", "Hf", "Hf", "Hf", "Hf", "Hf", "Hf", "Hf", "Hf", "Sr", "Sr", "Sr", "Sr", "Sr", "Sr", "Sr", "Sr", "Sr", "Sr", "Sr", "Sr", "Sr"], "cell": [[5.839, 0.0, 0.0], [0.0, 5.839, 0.0], [0.0, 0.0, 49.108455]], "positions": [[1.419823, 1.48847, 48.905772], [1.459652, 1.459861, 8.26521], [1.45092, 1.468338, 16.50529], [4.379152, 1.459639, 8.265448], [4.374476, 1.457195, 16.564195], [1.477808, 4.416508, 48.907732], [1.459848, 4.379361, 8.26521], [1.464353, 4.385641, 16.492641], [4.379348, 4.379139, 8.265448], [4.385087, 4.372905, 16.555284], [0.137709, 0.001154, 2.066916], [0.000315, 0.000118, 10.331661], [0.082892, -0.017584, 18.594257], [2.800218, 2.919793, 2.082263], [2.919185, 2.919618, 10.331661], [2.827855, 2.933511, 18.594272], [1.461848, 1.456491, 4.192465], [1.459652, 1.459861, 12.398113], [1.507742, 1.410175, 20.766377], [4.383521, 1.461263, 4.080539], [4.379152, 1.459639, 12.397874], [4.404419, 1.485275, 20.540297], [1.456175, 4.378585, 4.192551], [1.459848, 4.379361, 12.398113], [1.462672, 4.383906, 20.790352], [4.37948, 4.38336, 4.079871], [4.379348, 4.379139, 12.397874], [4.338462, 4.419622, 20.591757], [5.802538, 5.839322, 6.202001], [5.838685, 5.838882, 14.464326], [2.956386, 2.920017, 6.200339], [2.919815, 2.919382, 14.464326], [3.091078, 2.843447, 22.69187], [-0.017284, 0.01127, -0.013489], [0.0, 0.0, 8.265329], [0.005881, -0.000296, 16.529529], [2.9195, 2.9195, 8.265329], [2.911587, 2.921694, 16.529003], [0.010549, 0.000939, 4.134548], [0.0, 0.0, 12.397993], [-0.010749, 0.00443, 20.660016], [2.909983, 2.920809, 4.13664], [2.9195, 2.9195, 12.397993], [2.93149, 2.921208, 20.657487], [2.926929, 0.003718, 2.08952], [2.919595, 0.000166, 10.331661], [2.919852, 0.003805, 18.5962], [5.832731, 2.920114, 2.086957], [5.838905, 2.919666, 10.331661], [5.835761, 2.923725, 18.583804], [2.922065, 5.839511, 6.203424], [2.919405, 5.838834, 14.464326], [-0.00198, 2.91992, 6.203126], [9.5e-05, 2.919334, 14.464326], [0.012126, 2.934509, 22.676736], [1.313369, 1.616353, 24.62808], [1.303327, 1.617306, 32.57182], [1.301529, 1.617064, 40.688975], [4.240675, 1.300749, 24.985471], [4.222827, 1.302194, 33.178874], [4.219173, 1.298183, 41.294134], [4.349326, 1.43016, 0.135778], [1.683128, 4.583444, 24.505399], [1.616173, 4.536806, 32.57182], [1.616691, 4.537403, 40.688479], [4.563609, 4.206034, 24.987864], [4.535673, 4.221694, 33.178874], [4.538038, 4.217627, 41.293966], [4.40681, 4.357341, 0.132483], [0.381544, 0.029154, 26.791431], [0.419897, 0.085104, 34.904485], [0.409516, 0.08692, 43.020629], [2.544513, 3.035031, 26.787809], [2.499603, 3.004604, 34.904485], [2.50513, 3.007111, 43.014803], [1.29727, 1.621389, 29.090346], [1.303327, 1.617306, 37.237151], [1.267418, 1.650738, 45.322898], [4.215661, 1.289489, 28.507514], [4.222827, 1.302194, 36.630097], [4.19575, 1.276146, 44.778636], [1.623203, 4.537439, 29.126054], [1.616173, 4.536806, 37.237151], [1.650124, 4.569375, 45.321734], [4.552888, 4.202001, 28.541003], [4.535673, 4.221694, 36.630097], [4.558988, 4.195204, 44.780135], [5.597201, 5.854691, 22.694865], [5.419901, 5.760541, 30.848635], [5.419103, 5.753896, 38.962762], [5.495852, 5.784429, 47.076789], [3.33806, 2.821823, 30.847498], [3.339397, 2.834396, 38.962762], [3.251987, 2.863256, 47.074053], [0.03493, -0.02106, 24.763813], [0.0, 0.0, 32.875347], [-0.002146, -0.001756, 40.989967], [2.915141, 2.906809, 24.765127], [2.9195, 2.9195, 32.875347], [2.920224, 2.917883, 40.987996], [2.937726, 2.933276, -0.013889], [-0.00401, -0.005587, 28.821273], [0.0, 0.0, 36.933624], [0.010113, -0.008634, 45.048576], [2.929452, 2.92266, 28.820108], [2.9195, 2.9195, 36.933624], [2.904352, 2.910581, 45.04019], [2.943526, 5.708872, 26.749908], [2.952037, 5.699519, 34.904485], [2.948047, 5.692073, 43.025799], [5.827098, 2.778345, 26.787536], [5.806463, 2.780019, 34.904485], [5.807017, 2.772296, 43.026081], [2.935187, 0.038391, 22.6312], [2.887352, 0.141403, 30.84344], [2.886963, 0.139481, 38.962762], [2.911675, 0.089411, 47.107732], [0.034662, 3.057144, 30.840866], [0.032537, 3.058981, 38.962762], [-0.005173, 3.00735, 47.10765]]}}, "run_times": ["r²SCAN relaxation of a strained layer in the DFT code, 4 runs (20 atoms): 45 to 85 s each on 16 vCPUs (AMD EPYC, Intel Xeon).", "r²SCAN bands and permittivity of a strained layer in the DFT code, 2 runs (20 atoms): 79 to 116 s each on 16 vCPUs (AMD EPYC, Intel Xeon).", "r²SCAN, HSE06, dielectric-dependent hybrid and spin–orbit levels of a strained layer in the DFT code, 2 runs (20 atoms): 182 to 246 s each on 16 vCPUs (Intel Xeon).", "r²SCAN relaxation of the superlattice (120 atoms): 595 s on 16 vCPUs (Intel Xeon)."]}